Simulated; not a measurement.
{"formula": "Cu4MnCl6F", "space_group": "F-43m", "property": "plasma frequency and Fermi velocity", "method": {"name": "r²SCAN+U (U = 1.7 eV on Mn)", "program": "The DFT code and BoltzTraP2 26.3.1", "known_error": "In our tests on 28 metals, its plasma frequencies missed the measured ones by 13% in the median and were mostly too high, most of all in the magnets Fe and FeSn, at 1.7 and 2.6 times the measured."}, "notes": ["BoltzTraP2 interpolated the bands from 84 irreducible k-points. The sums over the Fermi surface are at 300 K, without spin–orbit coupling. The plasma frequency is Drude's, unscreened. All electrons are taken to have one mean free path λ, which isn't calculated. Correlations that make electrons heavier are left out.", "These figures depend on the U, and this method can leave a real Mott insulator metallic.", "These are the figures of the magnetic order that is given, and can change much with that order.", "The remaining notes are on the crystal's structure and ground state.", "r²SCAN binds monovalent Cu in halides too weakly against divalent Cu and the metal, by 0.3 to 0.5 eV for each Cu atom in our tests against measurement. So it makes the real CuCl, CuBr and CuI unstable, and halides with less Cu too stable.", "r²SCAN+U can choose the wrong magnetic order, or give one to a crystal that really has none."], "caution": "The crystal's structure or ground state is in some doubt; see the notes after the results.", "structure": {"cell": {"a": 10.232}, "sites": [["Cu", "16e", 0.3706, 0.3706, 0.3706], ["Mn", "4a", 0, 0, 0], ["Cl", "24f", 0.2447, 0, 0], ["F", "4c", 0.25, 0.25, 0.25]], "relaxed_in": "r²SCAN+U (U = 1.7 eV on Mn)", "starting_structure": "a calculated one, made by putting other elements into a structure from the Materials Project or the Crystallography Open Database and relaxing it with the learned potential PET-OMat"}, "values": {"plasma_frequency_eV": 0.68, "rms_fermi_velocity_1e5_m_per_s": 0.74, "resistivity_times_mean_free_path_1e-16_ohm_m2": 95.1, "spin_polarisation_of_current_percent": 100}, "ground_state": {"method": "r²SCAN+U", "program": "dft", "energy_above_hull_meV_per_atom": 113, "magnetic_order": "ferromagnetic"}, "notes_on_the_results": {"notes": ["The mean plasma frequency is 0.68 eV for the majority spin and 0.00 eV for the minority spin, which add in squares. In these sums the two spins have 0.71 and 0.00 states per eV and atom. With one relaxation time, the current's spin polarisation is 100%, in favour of the majority spin.", "The remaining notes are on the crystal's structure and ground state.", "The Mn ions lie on a symmetry axis and, by a rough count from the net moment, may have their d level partly filled. Uniform strains that split it led to no clearly lower state, but no run started from a Jahn–Teller distortion that alternates from ion to ion. So r²SCAN+U could have missed a gap that needs such a distortion, or an order of the orbitals or charges.", "The ground state's Fermi level lies less than 0.1 eV below a gap of about 1.8 eV, with 1 hole between them for every 12 atoms.", "The crystal comes out as a metal with its U, which suits insulators: a U favours moments, and an order of charges or orbitals that would open a gap can be missed."]}, "run_times": {"this_property": ["r²SCAN+U single point with band energies, 5 runs (12 atoms, 8×8×8 k-mesh, spin-polarised): from 22 s (bands at 20 k-points) to 41 s (bands at 84 k-points) on 16 vCPUs, summing to 3.0 min.", "BoltzTraP2, band interpolation and Boltzmann transport, 3 runs (12 atoms, 14 bands): from 5 s (20 irreducible k-points) to 5 s (84 irreducible k-points) on 4 vCPUs (Intel Xeon), summing to 15 s.", "Together these used 50 vCPU-minutes."]}}